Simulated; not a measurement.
{"material": "amorphous Si₀.₉Y₀.₁O₁.₆₇N₀.₁₉ on 3C-SiC", "family": "amorphous insulators on silicon, germanium and other cubic channels", "design": {"channel": "3C-SiC", "host": "Si", "guest": "Y", "share": 0.1, "nitrogen": 0.1}, "what": "one periodic stack of amorphous Si₀.₉Y₀.₁O₁.₆₇N₀.₁₉ and 3C-SiC(001), with two interfaces", "formula": "Y3C60N7O68Si97", "method": "A stack is periodic, with two abrupt interfaces on 3C-SiC(001), and has no native oxide, interlayer, hydrogen or fixed charge. Both of the channel's faces end in Si. The insulator has just enough extra anions to take the electrons of the faces' cut bonds. The insulator was melted and quenched between the faces by the learned potential PET-MAD, with every mass set to 25 u, under restraints that keep the channel whole, its back bonds free of anions, the anions apart and the film unpolarised. Then r²SCAN relaxed it for up to about eight steps at one k-point, with the channel's inner planes held, and lined up the two sides by the potentials at their atoms. The insulator's edges are medians over 6 cells of the glass alone, which PET-MAD quenched and r²SCAN relaxed. They are from PBE0 with 1/ε∞ of exact exchange, in one snapshot of PET-MAD's zero-point and 300 K vibrations. The channel's edges are HSE06's at r²SCAN's lattice, with the valence edge raised as spin–orbit coupling raises r²SCAN's. The code is our DFT code, but for the channel's lattice and spin–orbit shift and the glass's ε∞, which are VASP's.", "check_against_measurements": {"summary": "This method failed its check, against internal photoemission from one group on 12 channels and photoemission from seven groups on silicon. Between channels, a change in the insulator's conduction edge over the channel's valence edge was 0.68 eV off (root mean square), where 0.5 was allowed and predicting no change gives 0.70. A change of insulator was 0.69 eV off for electrons, against 0.64, and 0.87 for holes, against 0.92. Without silica, both were about twice as far off as predicting no change. Against internal photoemission, the conduction edges of insulators other than silica lay 0.5 eV too low on silicon, on average, and 0.5 eV too high on germanium. Barriers for holes were 0.7 eV too high on average, and Al₂O₃'s and HfO₂'s on silicon 0.9 to 2.3 eV too high. Nine of the alloy channels weren't compared, SiGe among them. The channel's gap, which the barrier for electrons subtracts, is unchecked, as are the density, the permittivity and the bonds.", "properties": {}}, "caveats": ["The potential feels no long-range field, and it sets where the ions near the interface end up, and so the interface's dipole. Melting eight pairs again in r²SCAN moved their mean barriers by up to 0.7 eV, and the standard errors leave that out.", "A stack has a gap if r²SCAN gives it over 0.3 eV at its one k-point. The others are averaged in, and the mean is unsound if they are the majority.", "By our own rule, a cell is partly crystallised if its cations' strongest Bragg peak is over half a perfect crystal's. Glassy ones have 0.15 to 0.4 of it, and some lie between.", "The hybrid's gaps of these glasses can miss those of real films by about 2 eV either way. Silica's is 9.9 eV against a measured 8.9 (Afanas'ev and Stesmans, 2000)."], "against_photoemission": "This very pair wasn't compared. In the check's SiO₂ on 3C-SiC, the insulator's conduction edge over the channel's valence edge is within 0.1 eV of one group's measured value, and the barrier for holes is 1.09 eV above what follows from that group's gap of the insulator. Nitrogen moves the valence edge, and this design may miss by another amount.", "this_stack": {"electron_barrier_ev": 3.296, "hole_barrier_ev": 2.36, "r2scan_gap_at_one_k_point_ev": 1.812}, "mean_of_all_stacks": {"electron_barrier_ev": 3.096, "hole_barrier_ev": 2.561, "percent_with_a_gap": 100.0}, "partly_crystallised": false, "strongest_bragg_peak_of_the_cations": 0.212, "mean_atom_of_the_channel_faces": {"bonds_to_insulator_anions": 2.0, "bonds_to_insulator_cations": 0.0, "bonds_along_the_face": 0.0, "share_with_under_four_bonds": 0.0}, "largest_force_left_ev_angstrom": 0.088, "quench_ps": 13.8, "structure_from_learned_potential": {"lattice_angstrom": [[8.708, 4.354, 0.0], [-4.354, 8.708, 0.0], [0.0, 0.0, 30.376]], "sites_fractional": [["Si", 0.0169, 0.0074, 0.4256], ["Si", 0.2996, 0.1012, 0.4279], ["Si", 0.1683, 0.3934, 0.4247], ["Si", 0.5309, 0.498, 0.4372], ["Si", 0.3725, 0.7892, 0.4331], ["Si", 0.7311, 0.9191, 0.4365], ["Si", 0.5948, 0.203, 0.4302], ["Si", 0.8863, 0.2978, 0.4258], ["Si", 0.8108, 0.6061, 0.4267], ["Si", 0.0903, 0.698, 0.4261], ["C", 0.2445, 0.249, 0.3922], ["C", 0.3504, 0.9463, 0.3957], ["C", 0.4481, 0.6438, 0.3999], ["C", 0.5505, 0.3532, 0.3954], ["C", 0.6506, 0.05, 0.3973], ["C", 0.7527, 0.7619, 0.397], ["C", 0.8462, 0.4518, 0.3918], ["C", 0.9486, 0.1509, 0.3918], ["C", 0.0513, 0.8522, 0.392], ["C", 0.1432, 0.5493, 0.3917], ["Si", 0.098, 0.1997, 0.3563], ["Si", 0.2022, 0.8999, 0.3574], ["Si", 0.301, 0.5968, 0.3593], ["Si", 0.3991, 0.3023, 0.3587], ["Si", 0.5016, 0.997, 0.3598], ["Si", 0.5988, 0.7031, 0.3612], ["Si", 0.6969, 0.401, 0.3574], ["Si", 0.7976, 0.0991, 0.3579], ["Si", 0.8995, 0.8033, 0.3578], ["Si", 0.9963, 0.4991, 0.3562], ["C", 0.15, 0.05, 0.3225], ["C", 0.45, 0.15, 0.3225], ["C", 0.35, 0.45, 0.3225], ["C", 0.65, 0.55, 0.3225], ["C", 0.55, 0.85, 0.3225], ["C", 0.85, 0.95, 0.3225], ["C", 0.75, 0.25, 0.3225], ["C", 0.05, 0.35, 0.3225], ["C", 0.95, 0.65, 0.3225], ["C", 0.25, 0.75, 0.3225], ["Si", 0.0, 0.0, 0.2867], ["Si", 0.3, 0.1, 0.2867], ["Si", 0.2, 0.4, 0.2867], ["Si", 0.5, 0.5, 0.2867], ["Si", 0.4, 0.8, 0.2867], ["Si", 0.7, 0.9, 0.2867], ["Si", 0.6, 0.2, 0.2867], ["Si", 0.9, 0.3, 0.2867], ["Si", 0.8, 0.6, 0.2867], ["Si", 0.1, 0.7, 0.2867], ["C", 0.25, 0.25, 0.2508], ["C", 0.35, 0.95, 0.2508], ["C", 0.45, 0.65, 0.2508], ["C", 0.55, 0.35, 0.2508], ["C", 0.65, 0.05, 0.2508], ["C", 0.75, 0.75, 0.2508], ["C", 0.85, 0.45, 0.2508], ["C", 0.95, 0.15, 0.2508], ["C", 0.05, 0.85, 0.2508], ["C", 0.15, 0.55, 0.2508], ["Si", 0.1, 0.2, 0.215], ["Si", 0.2, 0.9, 0.215], ["Si", 0.3, 0.6, 0.215], ["Si", 0.4, 0.3, 0.215], ["Si", 0.5, 1.0, 0.215], ["Si", 0.6, 0.7, 0.215], ["Si", 0.7, 0.4, 0.215], ["Si", 0.8, 0.1, 0.215], ["Si", 0.9, 0.8, 0.215], ["Si", 1.0, 0.5, 0.215], ["C", 0.15, 0.05, 0.1792], ["C", 0.45, 0.15, 0.1792], ["C", 0.35, 0.45, 0.1792], ["C", 0.65, 0.55, 0.1792], ["C", 0.55, 0.85, 0.1792], ["C", 0.85, 0.95, 0.1792], ["C", 0.75, 0.25, 0.1792], ["C", 0.05, 0.35, 0.1792], ["C", 0.95, 0.65, 0.1792], ["C", 0.25, 0.75, 0.1792], ["Si", 0.0, 0.0, 0.1433], ["Si", 0.3, 0.1, 0.1433], ["Si", 0.2, 0.4, 0.1433], ["Si", 0.5, 0.5, 0.1433], ["Si", 0.4, 0.8, 0.1433], ["Si", 0.7, 0.9, 0.1433], ["Si", 0.6, 0.2, 0.1433], ["Si", 0.9, 0.3, 0.1433], ["Si", 0.8, 0.6, 0.1433], ["Si", 0.1, 0.7, 0.1433], ["C", 0.25, 0.25, 0.1075], ["C", 0.35, 0.95, 0.1075], ["C", 0.45, 0.65, 0.1075], ["C", 0.55, 0.35, 0.1075], ["C", 0.65, 0.05, 0.1075], ["C", 0.75, 0.75, 0.1075], ["C", 0.85, 0.45, 0.1075], ["C", 0.95, 0.15, 0.1075], ["C", 0.05, 0.85, 0.1075], ["C", 0.15, 0.55, 0.1075], ["Si", 0.1014, 0.1976, 0.0705], ["Si", 0.2058, 0.8982, 0.0705], ["Si", 0.3002, 0.5987, 0.0724], ["Si", 0.3991, 0.3008, 0.0728], ["Si", 0.4947, 0.0016, 0.0711], ["Si", 0.5977, 0.7028, 0.0721], ["Si", 0.7043, 0.4004, 0.0713], ["Si", 0.8017, 0.0979, 0.0729], ["Si", 0.8989, 0.7974, 0.072], ["Si", 0.9934, 0.4977, 0.0697], ["C", 0.1619, 0.0468, 0.033], ["C", 0.4487, 0.1565, 0.0361], ["C", 0.3478, 0.4481, 0.037], ["C", 0.6503, 0.5535, 0.0368], ["C", 0.5401, 0.8522, 0.0345], ["C", 0.8507, 0.9468, 0.0373], ["C", 0.7555, 0.2457, 0.0365], ["C", 0.0425, 0.3464, 0.0329], ["C", 0.9409, 0.6492, 0.0328], ["C", 0.2511, 0.7439, 0.035], ["Si", 0.0085, 0.9799, 0.0024], ["Si", 0.3047, 0.1311, 0.9954], ["Si", 0.1942, 0.4096, 0.0014], ["Si", 0.5028, 0.4887, 0.0037], ["Si", 0.4007, 0.769, 0.9962], ["Si", 0.6928, 0.9162, 0.003], ["Si", 0.6021, 0.2007, 0.003], ["Si", 0.9045, 0.2579, 0.9964], ["Si", 0.7767, 0.632, 0.9966], ["Si", 0.0984, 0.6956, 0.0006], ["O", 0.5797, 0.3569, 0.6452], ["O", 0.3088, 0.9915, 0.874], ["Si", 0.6311, 0.3418, 0.5939], ["Si", 0.4868, 0.0716, 0.5922], ["O", 0.1829, 0.0453, 0.6614], ["Si", 0.59, 0.6294, 0.8311], ["O", 0.2406, 0.274, 0.9737], ["O", 0.8496, 0.4041, 0.8332], ["O", 0.6303, 0.72, 0.7892], ["O", 0.4254, 0.5904, 0.8315], ["O", 0.0675, 0.3776, 0.5774], ["O", 0.2637, 0.258, 0.5259], ["O", 0.0497, 0.4959, 0.7856], ["O", 0.0848, 0.099, 0.5768], ["Si", 0.7778, 0.7975, 0.7756], ["O", 0.9663, 0.1151, 0.975], ["O", 0.4624, 0.8208, 0.4751], ["O", 0.5019, 0.4209, 0.4864], ["O", 0.3429, 0.832, 0.9503], ["O", 0.8479, 0.924, 0.5834], ["Y", 0.3177, 0.6995, 0.7064], ["Si", 0.7058, 0.3939, 0.9394], ["O", 0.6981, 0.1776, 0.8335], ["Si", 0.5519, 0.9186, 0.6652], ["Si", 0.8693, 0.703, 0.8633], ["O", 0.9671, 0.7974, 0.6518], ["N", 0.2031, 0.1201, 0.7521], ["O", 0.5647, 0.9834, 0.5526], ["Si", 0.2958, 0.2621, 0.7421], ["O", 0.7784, 0.6698, 0.606], ["Si", 0.824, 0.089, 0.8093], ["O", 0.3576, 0.3237, 0.7903], ["O", 0.8871, 0.9681, 0.4569], ["O", 0.6695, 0.9341, 0.4862], ["O", 0.9334, 0.377, 0.7124], ["Si", 0.1911, 0.0188, 0.6094], ["Si", 0.3709, 0.3157, 0.4889], ["O", 0.0264, 0.3497, 0.4499], ["O", 0.7737, 0.5405, 0.952], ["O", 0.9667, 0.2428, 0.5215], ["Y", 0.797, 0.0721, 0.5382], ["O", 0.3857, 0.078, 0.9519], ["Si", 0.8703, 0.2242, 0.7214], ["Si", 0.6918, 0.7989, 0.913], ["O", 0.4228, 0.7576, 0.552], ["N", 0.5695, 0.3512, 0.9732], ["Si", 0.5677, 0.2369, 0.6807], ["O", 0.4341, 0.2452, 0.7112], ["Si", 0.0591, 0.4657, 0.7334], ["O", 0.8873, 0.7499, 0.8136], ["O", 0.5327, 0.2232, 0.5726], ["O", 0.8519, 0.8344, 0.8968], ["Si", 0.7245, 0.6023, 0.5608], ["Si", 0.9073, 0.3682, 0.5581], ["Si", 0.434, 0.4727, 0.7916], ["O", 0.0522, 0.8394, 0.9751], ["Si", 0.0096, 0.4506, 0.8365], ["N", 0.8347, 0.7503, 0.7279], ["Si", 0.1159, 0.241, 0.5499], ["O", 0.4189, 0.549, 0.746], ["O", 0.2072, 0.8594, 0.5956], ["O", 0.2725, 0.4276, 0.4635], ["O", 0.4672, 0.8689, 0.7058], ["O", 0.6771, 0.561, 0.4544], ["O", 0.0811, 0.6154, 0.7083], ["O", 0.5591, 0.8999, 0.9051], ["O", 0.1549, 0.0554, 0.4537], ["O", 0.6482, 0.3728, 0.8905], ["O", 0.8413, 0.3035, 0.9488], ["Si", 0.3535, 0.7763, 0.5994], ["O", 0.8535, 0.5147, 0.5393], ["O", 0.962, 0.1007, 0.7008], ["O", 0.9601, 0.0534, 0.8361], ["O", 0.654, 0.0603, 0.9771], ["O", 0.7467, 0.2466, 0.4551], ["O", 0.5493, 0.0922, 0.6492], ["O", 0.4589, 0.623, 0.9751], ["O", 0.1467, 0.5519, 0.9749], ["O", 0.2237, 0.7429, 0.4544], ["O", 0.1096, 0.3308, 0.8514], ["O", 0.1107, 0.8682, 0.7201], ["Si", 0.1163, 0.0381, 0.7112], ["Si", 0.8278, 0.8196, 0.6236], ["N", 0.7873, 0.2767, 0.5834], ["O", 0.9884, 0.5859, 0.8696], ["O", 0.67, 0.721, 0.5288], ["O", 0.6053, 0.4916, 0.5725], ["Si", 0.9815, 0.7598, 0.7043], ["Si", 0.3977, 0.9515, 0.9161], ["Si", 0.7032, 0.34, 0.8416], ["O", 0.2014, 0.3853, 0.7211], ["O", 0.3463, 0.666, 0.6376], ["O", 0.7489, 0.9611, 0.7855], ["N", 0.6901, 0.6624, 0.8745], ["Si", 0.5486, 0.8355, 0.5214], ["O", 0.4604, 0.8986, 0.6197], ["O", 0.6043, 0.4458, 0.8095], ["O", 0.7056, 0.8783, 0.6556], ["Y", 0.1652, 0.1225, 0.834], ["O", 0.3266, 0.1008, 0.5938], ["O", 0.7111, 0.2151, 0.7053], ["N", 0.7214, 0.7809, 0.9692], ["N", 0.4345, 0.173, 0.4597], ["O", 0.8725, 0.2033, 0.7732], ["O", 0.9516, 0.6513, 0.4533]]}, "structure_after_r2scan": {"lattice_angstrom": [[8.708, 4.354, 0.0], [-4.354, 8.708, 0.0], [0.0, 0.0, 30.376]], "sites_fractional": [["Si", 0.0177, 0.0075, 0.4257], ["Si", 0.3005, 0.1008, 0.4281], ["Si", 0.1692, 0.3926, 0.4252], ["Si", 0.5326, 0.4984, 0.4368], ["Si", 0.3765, 0.7883, 0.4338], ["Si", 0.7325, 0.9184, 0.4358], ["Si", 0.5968, 0.2027, 0.4302], ["Si", 0.8874, 0.2979, 0.4256], ["Si", 0.8123, 0.6061, 0.4267], ["Si", 0.0924, 0.6979, 0.4263], ["C", 0.2452, 0.2489, 0.3924], ["C", 0.3522, 0.9456, 0.3962], ["C", 0.4494, 0.6434, 0.3999], ["C", 0.5516, 0.353, 0.3954], ["C", 0.6518, 0.0497, 0.3971], ["C", 0.7539, 0.7617, 0.3968], ["C", 0.8468, 0.4518, 0.3918], ["C", 0.9495, 0.1507, 0.3918], ["C", 0.0523, 0.8521, 0.3923], ["C", 0.1445, 0.5486, 0.3921], ["Si", 0.0988, 0.2, 0.3564], ["Si", 0.2032, 0.8998, 0.3578], ["Si", 0.3015, 0.597, 0.3596], ["Si", 0.3995, 0.3023, 0.3589], ["Si", 0.5021, 0.997, 0.3599], ["Si", 0.5995, 0.7026, 0.3612], ["Si", 0.6975, 0.4013, 0.3575], ["Si", 0.7986, 0.0992, 0.3579], ["Si", 0.9006, 0.8036, 0.3579], ["Si", 0.9973, 0.4991, 0.3565], ["C", 0.15, 0.05, 0.3225], ["C", 0.45, 0.15, 0.3225], ["C", 0.35, 0.45, 0.3225], ["C", 0.65, 0.55, 0.3225], ["C", 0.55, 0.85, 0.3225], ["C", 0.85, 0.95, 0.3225], ["C", 0.75, 0.25, 0.3225], ["C", 0.05, 0.35, 0.3225], ["C", 0.95, 0.65, 0.3225], ["C", 0.25, 0.75, 0.3225], ["Si", 0.0, 0.0, 0.2867], ["Si", 0.3, 0.1, 0.2867], ["Si", 0.2, 0.4, 0.2867], ["Si", 0.5, 0.5, 0.2867], ["Si", 0.4, 0.8, 0.2867], ["Si", 0.7, 0.9, 0.2867], ["Si", 0.6, 0.2, 0.2867], ["Si", 0.9, 0.3, 0.2867], ["Si", 0.8, 0.6, 0.2867], ["Si", 0.1, 0.7, 0.2867], ["C", 0.25, 0.25, 0.2508], ["C", 0.35, 0.95, 0.2508], ["C", 0.45, 0.65, 0.2508], ["C", 0.55, 0.35, 0.2508], ["C", 0.65, 0.05, 0.2508], ["C", 0.75, 0.75, 0.2508], ["C", 0.85, 0.45, 0.2508], ["C", 0.95, 0.15, 0.2508], ["C", 0.05, 0.85, 0.2508], ["C", 0.15, 0.55, 0.2508], ["Si", 0.1, 0.2, 0.215], ["Si", 0.2, 0.9, 0.215], ["Si", 0.3, 0.6, 0.215], ["Si", 0.4, 0.3, 0.215], ["Si", 0.5, 1.0, 0.215], ["Si", 0.6, 0.7, 0.215], ["Si", 0.7, 0.4, 0.215], ["Si", 0.8, 0.1, 0.215], ["Si", 0.9, 0.8, 0.215], ["Si", 1.0, 0.5, 0.215], ["C", 0.15, 0.05, 0.1792], ["C", 0.45, 0.15, 0.1792], ["C", 0.35, 0.45, 0.1792], ["C", 0.65, 0.55, 0.1792], ["C", 0.55, 0.85, 0.1792], ["C", 0.85, 0.95, 0.1792], ["C", 0.75, 0.25, 0.1792], ["C", 0.05, 0.35, 0.1792], ["C", 0.95, 0.65, 0.1792], ["C", 0.25, 0.75, 0.1792], ["Si", 0.0, 0.0, 0.1433], ["Si", 0.3, 0.1, 0.1433], ["Si", 0.2, 0.4, 0.1433], ["Si", 0.5, 0.5, 0.1433], ["Si", 0.4, 0.8, 0.1433], ["Si", 0.7, 0.9, 0.1433], ["Si", 0.6, 0.2, 0.1433], ["Si", 0.9, 0.3, 0.1433], ["Si", 0.8, 0.6, 0.1433], ["Si", 0.1, 0.7, 0.1433], ["C", 0.25, 0.25, 0.1075], ["C", 0.35, 0.95, 0.1075], ["C", 0.45, 0.65, 0.1075], ["C", 0.55, 0.35, 0.1075], ["C", 0.65, 0.05, 0.1075], ["C", 0.75, 0.75, 0.1075], ["C", 0.85, 0.45, 0.1075], ["C", 0.95, 0.15, 0.1075], ["C", 0.05, 0.85, 0.1075], ["C", 0.15, 0.55, 0.1075], ["Si", 0.1018, 0.1976, 0.0703], ["Si", 0.206, 0.8983, 0.0705], ["Si", 0.3008, 0.5989, 0.0722], ["Si", 0.3993, 0.3008, 0.0728], ["Si", 0.4953, 0.0014, 0.0711], ["Si", 0.5978, 0.7025, 0.0719], ["Si", 0.7044, 0.4004, 0.0713], ["Si", 0.8018, 0.0982, 0.0728], ["Si", 0.8989, 0.7976, 0.072], ["Si", 0.994, 0.4977, 0.0698], ["C", 0.1629, 0.0468, 0.0334], ["C", 0.4495, 0.1564, 0.0364], ["C", 0.3487, 0.448, 0.0372], ["C", 0.6512, 0.5533, 0.037], ["C", 0.5408, 0.852, 0.0346], ["C", 0.8514, 0.9472, 0.0376], ["C", 0.7561, 0.2463, 0.0368], ["C", 0.0431, 0.3469, 0.0332], ["C", 0.9417, 0.649, 0.0333], ["C", 0.2519, 0.7446, 0.0351], ["Si", 0.0093, 0.9807, 0.003], ["Si", 0.3063, 0.1305, 0.996], ["Si", 0.1952, 0.4092, 0.0018], ["Si", 0.5037, 0.4891, 0.0037], ["Si", 0.4015, 0.7698, 0.9964], ["Si", 0.694, 0.9151, 0.0033], ["Si", 0.603, 0.2009, 0.0032], ["Si", 0.9056, 0.2588, 0.997], ["Si", 0.7794, 0.6304, 0.9973], ["Si", 0.0991, 0.6958, 0.0012], ["O", 0.6008, 0.3549, 0.6463], ["O", 0.322, 0.9953, 0.8739], ["Si", 0.6513, 0.3404, 0.5948], ["Si", 0.5081, 0.069, 0.5934], ["O", 0.207, 0.0482, 0.6636], ["Si", 0.6074, 0.6324, 0.8308], ["O", 0.2425, 0.2735, 0.9746], ["O", 0.8658, 0.41, 0.8354], ["O", 0.6498, 0.7251, 0.7898], ["O", 0.4431, 0.5929, 0.8313], ["O", 0.0839, 0.3784, 0.5792], ["O", 0.2803, 0.2579, 0.5288], ["O", 0.0657, 0.4998, 0.7861], ["O", 0.1054, 0.1004, 0.5802], ["Si", 0.7972, 0.8025, 0.7761], ["O", 0.968, 0.1161, 0.9759], ["O", 0.4661, 0.8129, 0.4765], ["O", 0.5035, 0.423, 0.4862], ["O", 0.348, 0.8321, 0.9498], ["O", 0.8663, 0.9273, 0.5835], ["Y", 0.3398, 0.6991, 0.707], ["Si", 0.7085, 0.3933, 0.9398], ["O", 0.7159, 0.1818, 0.8333], ["Si", 0.5744, 0.9174, 0.6664], ["Si", 0.8842, 0.7087, 0.8645], ["O", 0.9871, 0.7987, 0.6521], ["N", 0.2236, 0.1216, 0.7536], ["O", 0.5826, 0.9801, 0.5536], ["Si", 0.3161, 0.2631, 0.7431], ["O", 0.7985, 0.6715, 0.6057], ["Si", 0.843, 0.0937, 0.8097], ["O", 0.3753, 0.3263, 0.7916], ["O", 0.8878, 0.9687, 0.4571], ["O", 0.6711, 0.9313, 0.4855], ["O", 0.9521, 0.3808, 0.713], ["Si", 0.2131, 0.0198, 0.6117], ["Si", 0.3759, 0.3152, 0.489], ["O", 0.0263, 0.3491, 0.4499], ["O", 0.7774, 0.5388, 0.9527], ["O", 0.986, 0.241, 0.5232], ["Y", 0.8087, 0.0719, 0.5376], ["O", 0.3877, 0.0767, 0.9527], ["Si", 0.8914, 0.2272, 0.7224], ["Si", 0.702, 0.7999, 0.9137], ["O", 0.4405, 0.756, 0.5535], ["N", 0.5712, 0.3518, 0.9734], ["Si", 0.589, 0.2359, 0.6821], ["O", 0.456, 0.2452, 0.713], ["Si", 0.0785, 0.4685, 0.7339], ["O", 0.9041, 0.7582, 0.8152], ["O", 0.5546, 0.2198, 0.574], ["O", 0.8632, 0.8372, 0.8989], ["Si", 0.7426, 0.6019, 0.5609], ["Si", 0.9256, 0.3679, 0.5589], ["Si", 0.4528, 0.4741, 0.7919], ["O", 0.0534, 0.8399, 0.9762], ["Si", 0.0261, 0.4571, 0.8373], ["N", 0.8567, 0.7527, 0.7291], ["Si", 0.1327, 0.2406, 0.5525], ["O", 0.4399, 0.5484, 0.7461], ["O", 0.2283, 0.8602, 0.5984], ["O", 0.2709, 0.4226, 0.4651], ["O", 0.49, 0.8669, 0.707], ["O", 0.6785, 0.5616, 0.4543], ["O", 0.1023, 0.6178, 0.7089], ["O", 0.5684, 0.9006, 0.9061], ["O", 0.1556, 0.0551, 0.4538], ["O", 0.6568, 0.3744, 0.8901], ["O", 0.8422, 0.3013, 0.9493], ["Si", 0.3735, 0.7752, 0.6009], ["O", 0.8715, 0.5137, 0.5395], ["O", 0.9834, 0.1035, 0.7023], ["O", 0.9757, 0.0583, 0.8381], ["O", 0.6549, 0.0596, 0.9781], ["O", 0.7489, 0.2462, 0.4554], ["O", 0.5713, 0.0903, 0.651], ["O", 0.4588, 0.6235, 0.9758], ["O", 0.1473, 0.5519, 0.9759], ["O", 0.2262, 0.7426, 0.4544], ["O", 0.1266, 0.3381, 0.8525], ["O", 0.1295, 0.8707, 0.7211], ["Si", 0.1373, 0.0403, 0.7127], ["Si", 0.8484, 0.8209, 0.6233], ["N", 0.8069, 0.2759, 0.5843], ["O", 0.0052, 0.5933, 0.8703], ["O", 0.6858, 0.7197, 0.5289], ["O", 0.6247, 0.4905, 0.5735], ["Si", 0.0022, 0.7622, 0.7047], ["Si", 0.4063, 0.9521, 0.9165], ["Si", 0.7199, 0.3437, 0.8421], ["O", 0.2202, 0.3859, 0.7224], ["O", 0.3673, 0.6637, 0.6388], ["O", 0.7693, 0.967, 0.7848], ["N", 0.7048, 0.6652, 0.8748], ["Si", 0.5621, 0.8326, 0.5211], ["O", 0.4822, 0.8965, 0.6212], ["O", 0.6232, 0.4495, 0.8093], ["O", 0.7278, 0.877, 0.6564], ["Y", 0.1808, 0.1287, 0.835], ["O", 0.3488, 0.0999, 0.5959], ["O", 0.7317, 0.2149, 0.7072], ["N", 0.7255, 0.7795, 0.9699], ["N", 0.4368, 0.1727, 0.4594], ["O", 0.896, 0.2088, 0.7744], ["O", 0.953, 0.6515, 0.4531]]}, "definitions": "The barrier for holes is the channel's valence edge less the insulator's, and that for electrons is the insulator's conduction edge less the channel's. By our own rule, the glass's valence edge passes over one filled level for every 20 anions, which in oxides usually puts it 0.2 to 0.7 eV under the highest, and with nitrogen can put it further. Its conduction edge passes over up to as many empty levels that are spread over fewer than ten atoms.", "run_times": ["r²SCAN and HSE06 on the channel's crystal in our DFT code (8 atoms): 9 s on 16 vCPUs (AMD EPYC).", "melt, quench and vibrations of the glass with PET-MAD, 6 runs (114 atoms): 2,465 to 4,131 s each on 4 vCPUs (AMD EPYC).", "r²SCAN relaxation of the glass in our DFT code, 6 runs (114 atoms): 252 to 622 s each on 16 vCPUs (Intel Xeon).", "levels of the glass in our DFT code, once with HSE06 and twice with dielectric-dependent PBE0, 6 runs (114 atoms): 255 to 846 s each on 16 vCPUs (Intel Xeon).", "melt and quench of the insulator on the channel with PET-MAD, 10 runs (235 atoms): 722 to 1,293 s each on 16 vCPUs (AMD EPYC, Intel Xeon).", "r²SCAN relaxation of the stack in our DFT code, 10 runs (235 atoms): 107 to 227 s each on 16 vCPUs (Intel Xeon)."]}